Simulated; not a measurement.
{"formula": "C11H13ON4Cl", "space_group": "P1", "property": "effective masses", "method": {"name": "r²SCAN+rVV10 without spin–orbit coupling or phonons, as the bare bands' conductivity masses, averaged over each edge's carriers at 300 K", "program": "The DFT code and BoltzTraP2 26.3.1"}, "notes": ["A carrier's mass is the harmonic mean over directions.", "The distance to the next band is the least at one k-point, among the states within 0.1 eV of the edge.", "Values are capped at 50 mₑ. A heavier mass is only rough, and the interpolation's noise can make it far too light.", "Coordinates of k are in the reciprocal axes of the conventional cell.", "The remaining notes are on the crystal's structure and ground state.", "In a crystal of molecules, the gap in r²SCAN+rVV10 was typically 35 to 45% narrower than by G₀W₀ in our tests."], "caution": "Some of these results are doubtful; see the notes after them.", "values": {"electron_mass_mₑ": 3.7, "electron_masses_by_direction_mₑ": {"at 16° from [110]": 2.1, "at 22° from a": 3.1, "normal to the ab plane": "over 50"}, "electron_density_of_states_mass_mₑ": 3.8, "effective_density_of_conduction_states_at_300_K_per_cm3": 1.9e+20, "conduction_bottom_at": "zone-boundary point k = (0, 0.5, −0.5)", "distance_to_the_next_conduction_band_eV": 0.62, "hole_mass_mₑ": 4.4, "hole_masses_by_direction_mₑ": {"at 7° from [110]": 2.0, "at 6° from [1−10]": 6.3, "at 6° from the normal to the ab plane": "over 50"}, "hole_density_of_states_mass_mₑ": 6.6, "effective_density_of_valence_states_at_300_K_per_cm3": 4.3e+20, "valence_top_at": "zone-boundary point k = (0.5, 0, −0.5)", "distance_to_the_next_valence_band_eV": 0.08}, "structure": {"cell": {"a": 4.467, "b": 5.232, "c": 11.937, "alpha": 97.33, "beta": 92.77, "gamma": 94.1}, "sites": [["C", "1a", 0, 0, 0], ["C", "1a", -0.0124, 0.2529, 0.5761], ["C", "1a", 0.1362, 0.8778, 0.458], ["C", "1a", 0.1664, 0.1927, 0.6658], ["C", "1a", 0.2992, 0.8289, 0.143], ["C", "1a", 0.3171, 0.8191, 0.5474], ["C", "1a", 0.3342, -0.0216, 0.6507], ["C", "1a", 0.4352, 0.586, 0.1714], ["C", "1a", 0.6215, 0.0753, 0.838], ["C", "1a", 0.8174, 0.9325, 0.8913], ["C", "1a", 0.9782, 0.0976, 0.4726], ["H", "1a", 0.1226, 0.7547, 0.3776], ["H", "1a", 0.1965, 0.6591, 0.9828], ["H", "1a", 0.1975, 0.1303, 0.9884], ["H", "1a", 0.1711, 0.3162, 0.7459], ["H", "1a", 0.1774, 0.9148, 0.214], ["H", "1a", 0.2574, 0.4457, 0.191], ["H", "1a", 0.4468, 0.6519, 0.5366], ["H", "1a", 0.4789, 0.9741, 0.1287], ["H", "1a", 0.5887, 0.6351, 0.247], ["H", "1a", 0.5563, 0.2683, 0.8605], ["H", "1a", 0.7687, 0.5764, 0.0677], ["H", "1a", 0.8688, 0.1086, 0.0619], ["H", "1a", 0.8573, 0.4196, 0.5884], ["O", "1a", 0.5828, 0.465, 0.0789], ["N", "1a", 0.0902, 0.7667, 0.0437], ["N", "1a", 0.529, 0.9237, 0.7401], ["N", "1a", 0.6603, 0.6985, 0.7326], ["N", "1a", 0.835, 0.7045, 0.824], ["Cl", "1a", 0.7688, 0.1856, 0.3588]], "relaxed_in": "r²SCAN+rVV10", "starting_structure": "a measured one from the Crystallography Open Database"}, "ground_state": {"method": "r²SCAN+rVV10", "program": "dft", "energy_above_hull_meV_per_atom": 285, "magnetic_order": "none"}, "notes_on_the_results": {"notes": ["Electrons, whose edge lies at the zone-boundary point k = (0, 0.5, −0.5): 2.09 mₑ at 16° from [110], 3.08 at 22° from a and 280 normal to the ab plane, with a harmonic mean of 3.72. Their density-of-states mass, with all bands and valleys, is 3.85 mₑ. At the edge's own wavevector, the next band lies 0.73 eV higher. Among the states within 0.1 eV of the edge, that vertical distance falls to about 0.62 eV.", "Holes, whose edge lies at the zone-boundary point k = (0.5, 0, −0.5): 2.00 mₑ at 7° from [110], 6.27 at 6° from [1−10] and 51 at 6° from the normal to the ab plane, with a harmonic mean of 4.42. Their density-of-states mass, with all bands and valleys, is 6.63 mₑ. At the edge's own wavevector, the next band lies 0.19 eV lower. Among the states within 0.1 eV of the edge, that vertical distance falls to about 0.08 eV.", "HSE06 puts the valence top at zone-boundary point k = (0.5, −0.5, 0.5), so the holes' masses may differ from these.", "The remaining notes are on the crystal's structure and ground state.", "Its volume ends 7% smaller than in the measured structure from which it began. The calculation leaves out thermal and zero-point expansion."], "on_the_method": {"known_error": "We have no test on crystals of molecules or on bands as narrow as its electrons' and holes', whose masses depend strongly on the functional, and whose real carriers often hop as small polarons."}}, "run_times": {"this_property": ["r²SCAN+rVV10 single point with band energies, 5 runs (30 atoms, 40 k-points): from 10 s (bands at 20 k-points) to 25 s (bands at 320 k-points) on 16 vCPUs (AMD EPYC), summing to 92 s.", "BoltzTraP2, band interpolation and Boltzmann transport (30 atoms, 3 bands, 379 irreducible k-points): 7 s on 4 vCPUs (AMD EPYC).", "Together these used 25 vCPU-minutes."]}}